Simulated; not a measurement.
{"formula": "ZnMoN2", "space_group": "P6_3mc", "property": "Pockels effect", "method": {"name": "r²SCAN perturbation theory for χ⁽²⁾, the Raman tensors, the Born charges and the vibrations at Γ, in a clamped cell at 0 K and at low optical frequency", "program": "The DFT code, with our own scripts for combining those by Veithen, Gonze and Ghosez's formula", "known_error": "The error of these figures isn't known, since our tests against measurement counted no such run."}, "caution": "The crystal's structure or ground state is in some doubt; see the notes after the results.", "structure": {"cell": {"a": 2.915, "c": 11.409}, "sites": [["Zn", "2b", "1/3", "2/3", 0], ["Mo", "2b", "1/3", "2/3", 0.2294], ["N", "2b", "1/3", "2/3", 0.6125], ["N", "2b", "1/3", "2/3", 0.8355]], "relaxed_in": "r²SCAN", "starting_structure": "a calculated one from the Materials Project"}, "values": {"largest_r_pm_per_V": null, "largest_n3r_pm_per_V": null, "largest_n3r_over_the_permittivity_along_the_field_pm_per_V": null}, "ground_state": {"method": "r²SCAN", "program": "dft", "energy_above_hull_meV_per_atom": 8, "magnetic_order": "none"}, "notes_on_the_results": {"notes": ["This run failed a check, so its figures are only in these notes, as calculated, and aren't given as values. In r²SCAN the gap is only 0.07 eV, which is too small for us to rely on a response of third order. In r²SCAN the gap is only 0.07 eV, which is too small for us to rely on the response to a field.", "The electrons' response keeps r²SCAN's own gap, which is about 0.2 eV on its k-mesh, though a mesh can miss the band edges. The cell is clamped, as above its acoustic resonances, so the part that a piezoelectric strain adds is left out.", "r in pm/V, with its electrons' and its ions' parts in brackets, and x along a and z along c: r₃₃ = +5.51 (+5.35, +0.16), r₅₁ = +1.76 (+1.60, +0.16), r₁₃ = +1.25 (+1.16, +0.09), and symmetry gives the rest.", "The largest coefficient for any polarisation of the light and direction of the field is 5.51 pm/V, for light polarised along c and a field along c. The clamped permittivity along that field is 12.7.", "Of that coefficient, taken as positive, the electrons give +5.35 pm/V and the ions +0.16. The ions' largest parts come from the vibrations at 358 cm⁻¹ (+0.49 pm/V, with its kinetic energy 63% on Zn and 33% on Mo) and 859 cm⁻¹ (−0.31 pm/V, with 93% on N).", "The electrons' refractive index n at low frequency is 3.781 for light polarised across c and 3.222 along it. A field E changes the refractive index n by −n³rE/2.", "The product n³r reaches 184 pm/V, for about the same light and field as r.", "The ratio of n³r to the clamped permittivity along the field reaches 14.5 pm/V, for about the same light and field as r.", "The remaining notes are on the crystal's structure and ground state.", "In r²SCAN, a gap as narrow as this crystal's is often half the real one, or less."]}, "run_times": {"this_property": ["r²SCAN DFPT Raman tensors and χ⁽²⁾ with their ground state (8 atoms, 128 k-points, 363-point k-mesh for the density and further k-points of its own for the field's response): 65 s on 16 vCPUs (AMD EPYC).", "r²SCAN DFPT Γ-point phonons, permittivity and Born charges with their ground state (8 atoms, 363 k-points, 363-point k-mesh for the density and further k-points of its own for the field's response): 25 s on 16 vCPUs (AMD EPYC).", "Together these used 24 vCPU-minutes."]}}